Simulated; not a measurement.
{"formula": "LiZn3F8", "space_group": "Cm", "property": "Bader charges", "method": {"name": "r²SCAN, with Bader's analysis of the density", "program": "our DFT code", "known_error": "In our tests on over 100 crystals, our DFT code's and VASP's mean charges of an element differed by 0.01 e in the median, and by about 0.3 e at most, in perchlorates, where our DFT code's match a calculation with all the electrons."}, "notes": ["Sites are numbered by element in the order of the structure's list, and are given only where an element's atoms differ by 0.05 e or more.", "A Bader charge is not an oxidation state: in a salt it's usually smaller, and in an alloy it also counts how the atoms share the space.", "Our own script averages the atoms' charges, and gives any maximum of the density on a bond between two like atoms of a non-metal or metalloid to those atoms.", "Electrons between the atoms, as in an electride, count as an atom's unless the density has a maximum there.", "The remaining notes are on the crystal's structure and ground state.", "Without a U, r²SCAN can turn an insulating oxide or halide with moments into a metal.", "r²SCAN can give a metal moments that are too large, or that the real one lacks, and can choose the wrong order."], "caution": "The crystal's structure or ground state is in some doubt; see the notes after the results.", "structure": {"cell": {"a": 12.945, "b": 3.867, "c": 6.501, "beta": 108.39}, "sites": [["Li", "2a", 0, 0, 0], ["Zn", "2a", 0.0858, 0, 0.5873], ["Zn", "2a", 0.2963, 0, 0.9895], ["Zn", "2a", 0.3901, 0, 0.5984], ["F", "2a", 0.05, 0, 0.2926], ["F", "2a", 0.1291, 0, 0.8997], ["F", "2a", 0.2486, 0, 0.657], ["F", "2a", 0.3293, 0, 0.2937], ["F", "2a", 0.4455, 0, 0.9226], ["F", "2a", 0.5549, 0, 0.5914], ["F", "2a", 0.8124, 0, 0.9842], ["F", "2a", 0.9234, 0, 0.6206]], "relaxed_in": "r²SCAN", "starting_structure": "a calculated one from the Alexandria database"}, "values": {"mean_charges_e": {"Li": 0.93, "Zn": 1.63, "F": -0.73}, "charges_of_unlike_sites_e": {"Zn1": 1.65, "Zn2": 1.63, "Zn3": 1.6, "F1": -0.7, "F2": -0.72, "F3": -0.74, "F4": -0.69, "F5": -0.77, "F6": -0.71, "F7": -0.71, "F8": -0.76}, "mean_basin_volumes_Å3": {"Li": 3.2, "Zn": 8.2, "F": 14.8}}, "ground_state": {"method": "r²SCAN", "program": "our DFT code", "energy_above_hull_meV_per_atom": 55, "magnetic_order": "ferromagnetic", "kind_of_order_is_decided_in_this_method": false}, "notes_on_the_results": {"notes": ["The basins leave out 5% of the cell, where the density is under 0.001 electrons per bohr³.", "The remaining notes are on the crystal's structure and ground state.", "The magnetic order is undecided, since the lowest states are too close to rank with confidence.", "The ground state's Fermi level lies about 0.4 eV below a gap of about 5.2 eV, with 1 hole between them for every 12 atoms."]}, "run_times": {"this_property": ["Our DFT code, r²SCAN single point with Bader charges (12 atoms, 640 k-points, spin-polarised): 1.7 min on 16 vCPUs (Intel Xeon)."]}}